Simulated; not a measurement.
{"formula": "CuFe2S3", "space_group": "Pnma", "property": "relaxed structure and ground state", "method": {"name": "vdW-DF-cx", "program": "VASP 6.6.1", "in_general": "The crystal is relaxed with density functional theory in VASP, a plane-wave PAW code, using vdW-DF-cx, a nonlocal van der Waals functional, with spin. DFT starts from a learned potential's guess (PET-MAD or PET-OMat) where that lies near the starting structure, and from the starting structure too where the guess goes far. A few collinear magnetic orders are tried wherever a moment survives, and the relaxation keeps the starting symmetry unless such an order lowers it. All this is at 0 K, for perfectly ordered crystals, without zero-point energy, spin–orbit coupling or a Hubbard U. VASP gives the energies, forces and stresses, and our own optimiser moves the atoms and the cell, with the stress corrected for the finite cutoff.", "caveats": ["This functional's exchange is a GGA's, which makes a magnetic insulator's gap far too narrow, or closes it. In our test rev-vdW-DF2 gave NiCl₂ 1.0 eV, where HSE06 gave 4.2."]}, "notes": ["This functional's exchange is a GGA's, which makes a magnetic insulator's gap far too narrow, or closes it. In our test rev-vdW-DF2 gave NiCl₂ 1.0 eV, where HSE06 gave 4.2."], "caution": "Some of these results are doubtful; see the notes after them.", "values": {"volume_Å3_per_atom": 17.22, "density_g_per_cm3": 4.36, "formation_energy_eV_per_atom": -0.386, "band_gap_eV": 0.12, "least_direct_gap_eV": 0.18, "magnetic_order": "antiferromagnetic", "net_spin_moment_μB_per_formula_unit": 0.0, "largest_atomic_spin_moment_μB": 2.55}, "structure": {"cell": {"a": 6.173, "b": 10.755, "c": 6.225}, "sites": [["Cu", "4c", 0.115, 0.25, 0.0736], ["Fe", "8d", 0.1265, 0.0859, 0.5808], ["S", "4c", 0.2506, 0.25, 0.4106], ["S", "8d", 0.2342, 0.5824, 0.4036]], "relaxed_in": "vdW-DF-cx", "starting_structure": "a measured one from the Crystallography Open Database", "before_relaxation": {"space_group": "Pnma", "cell": {"a": 6.22, "b": 11.1, "c": 6.46}, "sites": [["Cu", "4c", 0.1227, 0.25, 0.0836], ["Fe", "8d", 0.1366, 0.0871, 0.5852], ["S", "4c", 0.2577, 0.25, 0.4143], ["S", "8d", 0.233, 0.5846, 0.4116]]}}, "measured": ["Measured at an unlisted temperature: a = 6.220 Å, b = 11.100 Å and c = 6.460 Å (McCammon et al., American Mineralogist 77, 937, 1992; COD 9001495). The relaxed volume is 7.3% smaller. In the measured cell, the relaxed fractional coordinates put every atom within 0.08 Å of its measured place. One Fe atom's nearest Fe in the measured crystal lies at 2.80 Å, and in the relaxed one those two lie 2.62 Å apart. Either the calculation or the measurement may be at fault, since published coordinates are often much less sure than the cell."], "notes_on_the_results": {"notes": ["Relaxed CuFe₂S₃: space group Pnma, 24 atoms in the primitive cell, 17.22 Å³ per atom, 4.36 g/cm³", "Neighbours: Cu has 4 S (1 at 2.25, 1 at 2.26 and 2 at 2.29 Å) [CuS₄ tetrahedron, angles 104 to 115°]. Fe has 4 S at 2.19 to 2.23 Å and 1 Fe at 2.62 Å [FeS₄ tetrahedron]. S1 has 2 Fe at 2.20 Å and 2 Cu at 2.25 and 2.26 Å. S2 has 3 Fe (1 at 2.19, 1 at 2.22 and 1 at 2.23 Å) and 1 Cu at 2.29 Å. The shortest Cu–Fe distance is 3.54 Å and Cu–Cu 3.79 Å.", "Formation energy: −0.386 eV per atom, from fcc Cu (space group Fm-3m), ferromagnetic bcc Fe (space group Im-3m) and orthorhombic S₈ (space group Fddd).", "Magnetism: antiferromagnetic, with no net moment. Spins are parallel out to 2.62 Å, and opposed in all of the Fe–Fe pairs at 3.53 Å and in all at 3.74 Å. The moments within atomic spheres, whose radii are about 0.4 of each atom's shortest bond and so grow with it, are Fe ±2.55 μB.", "This is the lowest state found from 43 collinear starts. On one structure close to the final one, rougher runs with fewer k-points give the states these energies in meV per Fe, by the share of Fe–Fe pairs that are opposed: this order (none at 2.62 Å, all at 3.53 Å and all at 3.74 Å), −350; none at 2.62 Å, none at 3.53 Å and all at 3.74 Å, −239; all at 2.62 Å, all at 3.53 Å and none at 3.74 Å, −236; all at 2.62 Å, all at 3.53 Å and half at 3.74 Å, −226; parallel (1.3 μB on Fe), 0. With each relaxed and with the full k-points, this state lies 48 meV per Fe below the state without moments. The list leaves out further states, from −208 up.", "This order's structure is far from that of the state with which it's compared, and no relaxation from it ended with parallel spins, so their difference isn't counted as a coupling.", "Band gap (vdW-DF-cx): 0.12 eV, indirect, from the zone-boundary point k = (0, 0.5, 0.5) to a point near k = (0.37, 0.04, 0.14). The least direct gap is 0.18 eV, at the zone-boundary point k = (0, 0.5, 0.5). Here k is in the reciprocal axes of the conventional cell."]}, "run_times": {"this_calculation": ["VASP, vdW-DF-cx single point, 51 runs: from 2.2 min (24 atoms, 75 k-points, spin-polarised, light settings) to 2.2 h (24 atoms, 72 k-points, spin-polarised, light settings) on 32 vCPUs, summing to 14 h.", "The learned potential PET-OMat, finite-difference Hessian to precondition DFT's relaxation, 11 runs (24 atoms): 8 to 16 s each on 4 vCPUs, summing to 2.1 min.", "VASP, vdW-DF-cx relaxation, 11 runs (24 atoms): from 7.2 min (72 k-points, 3 steps) to 2.3 h (75 k-points, spin-polarised, 19 steps) on 32 vCPUs, summing to 11 h.", "VASP, vdW-DF-cx single point with band energies (24 atoms, 75 k-points, bands at 210 k-points, spin-polarised): 53 min on 32 vCPUs (AMD EPYC).", "Together these used 844 vCPU-hours."]}}